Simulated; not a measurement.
{"formula": "SrTiO3", "space_group": "Pm-3m", "property": "a dopant's or impurity's charge states, levels and formation energy", "of": {"defect": "Sn on Ti's site"}, "series": ["Guests on Ti's site in SrTiO3 (Pm-3m)", "Sn on Ti's site in different crystals"], "results": {"r²SCAN": {"method": {"name": "r²SCAN supercell at one k-point, searched from several starting structures in PBEsol, corrected for its size, and set against HSE06's band edges", "program": "VASP 6.6.1 for the supercells and the alignment of the band edges, and our DFT code for the host's permittivities, gap in HSE06 and competing phases, with our own scripts for the search, the relaxations and the size correction", "known_error": "As it's run here, against 16 measured levels of s and p elements on a site (12 in Si or Ge), this method was 0.09 eV off on average, or 7% of the gap (34% at worst), where guessing mid-gap is 31% off. That passed our mark. It gave no value for 2 more. The tests of the method as it's run here weren't blind: the calculation, and our rules for which values count, were refined after results on those cases had been seen, though nothing was fitted to them. Formation energies were checked only for 8 interstitial 3d metals in Si, and were 0.43 eV (16%) from measured ones on average, and mostly too low.", "formation_energies": "They are VASP's, and aren't shifted to our DFT code's, since no repeat in that code gave one. Only one of the host's elements is set by our DFT code's formation energy of the host. VASP's PAW files here are lighter, and on 247 binary compounds such files' formation energies differed from our DFT code's by 2% on average, but by up to 0.6 eV an ion in oxides."}, "values": {"stable_charges": null, "transition_levels": null, "formation_energy_with_fermi_level_at_valence_band_top_eV": null, "formation_energy_with_fermi_level_in_mid_gap_eV": null}}, "HSE06": {"method": {"name": "HSE06 supercell at one k-point, with the atoms relaxed from where r²SCAN left them after a search in PBEsol, and corrected for its size", "program": "Our DFT code, after the semilocal runs in VASP 6.6.1, with our own scripts for the search, the relaxations and the size correction", "known_error": "As it's run here, against 18 measured levels of s and p elements on a site (13 in Si or Ge), this method was 0.08 eV off on average, or 9% of the gap (36% at worst), and mostly too high, where guessing mid-gap is 32% off. That passed our mark. The tests of the method as it's run here weren't blind: the calculation, and our rules for which values count, were refined after results on those cases had been seen, though nothing was fitted to them."}, "values": {"stable_charges": null, "transition_levels": null}}, "DD-RSH-CAM": {"method": {"name": "DD-RSH-CAM supercell at one k-point, with the atoms relaxed from where r²SCAN left them after a search in PBEsol, and corrected for its size", "program": "Our DFT code, after the semilocal runs in VASP 6.6.1, with our own scripts for the search, the relaxations and the size correction", "known_error": "As it's run here, against 16 measured levels of s and p elements on a site (13 in Si or Ge), this method was 0.10 eV off on average, or 10% of the gap (42% at worst), and mostly too high, where guessing mid-gap is 31% off. That passed our mark. It gave no value for 2 more. The tests of the method as it's run here weren't blind: the calculation, and our rules for which values count, were refined after results on those cases had been seen, though nothing was fitted to them."}, "values": {"stable_charges": null, "transition_levels": null}}}, "agreement": "No functional gave this defect settled charges or levels, so there are none to compare.", "explaining_quantities": {"about": "These are for the first supercell, and the charges that came out stable, except those whose energy is only an estimate. Each functional relaxes from the last one's structure, and stops once it's predicted to gain under 8 meV more (16 in r²SCAN, after its first step), so distances may be a few hundredths of an Å off its own minimum, or still the last one's. One k-point can split bonds that should be equal, by as much as 6% for a soft centre in a narrow gap, and so a splitting of that size doesn't show a real distortion. A guest's move off its site may be false too. Orbitals are Kohn–Sham ones at the supercell's one k-point, which misses the band edges, and count from that functional's own valence-band top with no correction for the cell's charge, so they aren't transition levels. The nearest atoms needn't all be bonded.", "host_band_edges_on_r²SCAN's_structure_with_the_mean_potentials_aligned": {"r²SCAN": {"valence_band_top_eV": 0.0, "conduction_band_bottom_eV": 2.24}, "HSE06": {"valence_band_top_eV": -0.7, "conduction_band_bottom_eV": 2.63}}, "r²SCAN": {"moments_and_shares": "within VASP's atomic spheres", "nearest_atoms_of_the_replaced_atom_Å": {"O": [1.95, 1.95, 1.95, 1.95, 1.95, 1.95]}, "by_charge": {"0": {"is_settled": false, "nearest_atoms_Å": {"O": [2.01, 2.01, 2.01, 2.01, 2.01, 2.01]}, "guest_off_its_site_Å": 0.0, "largest_move_of_a_host_atom_Å": 0.06, "the_cell's_moment_μB": 0, "highest_filled_orbital": {"eV": -0.2, "percent_on_the_guest": 0}, "lowest_empty_orbital": {"eV": 2.72, "percent_on_the_guest": 0}}}}, "HSE06": {"moments_and_shares": "Hirshfeld's and Voronoi's, in our DFT code", "nearest_atoms_of_the_replaced_atom_Å": {"O": [1.95, 1.95, 1.95, 1.95, 1.95, 1.95]}, "by_charge": {"0": {"is_settled": false, "nearest_atoms_Å": {"O": [2.02, 2.02, 2.02, 2.02, 2.02, 2.02]}, "guest_off_its_site_Å": 0.0, "largest_move_of_a_host_atom_Å": 0.07, "the_cell's_moment_μB": 0, "highest_filled_orbital": {"eV": -0.21, "percent_on_the_guest": 0}, "lowest_empty_orbital": {"eV": 3.86, "percent_on_the_guest": 0}}}}, "DD-RSH-CAM": {"moments_and_shares": "Hirshfeld's and Voronoi's, in our DFT code", "nearest_atoms_of_the_replaced_atom_Å": {"O": [1.95, 1.95, 1.95, 1.95, 1.95, 1.95]}, "by_charge": {"+2": {"is_settled": false, "nearest_atoms_Å": {"O": [1.93, 1.93, 1.99, 2.0, 2.01, 2.13]}, "guest_off_its_site_Å": 0.21, "largest_move_of_a_host_atom_Å": 1.37, "the_cell's_moment_μB": 0, "highest_filled_orbital": {"eV": -0.19, "percent_on_the_guest": 0}, "lowest_empty_orbital": {"eV": 4.84, "percent_on_the_guest": 0}}, "0": {"is_settled": false, "nearest_atoms_Å": {"O": [2.02, 2.02, 2.02, 2.02, 2.02, 2.02]}, "guest_off_its_site_Å": 0.0, "largest_move_of_a_host_atom_Å": 0.07, "the_cell's_moment_μB": 0, "highest_filled_orbital": {"eV": -0.22, "percent_on_the_guest": 0}, "lowest_empty_orbital": {"eV": 4.82, "percent_on_the_guest": 0}}}}}, "structure": {"host": {"relaxed_in": "r²SCAN", "relaxed_by": "our DFT code", "cell": {"a": 3.907}, "sites": [["Sr", "1a", 0, 0, 0], ["Ti", "1b", 0.5, 0.5, 0.5], ["O", "3c", 0, 0.5, 0.5]], "starting_structure": "a measured one from the Crystallography Open Database"}, "defect_in_r²SCAN": {"supercell_vectors_Å": [[3.907, 7.813, 3.907], [3.907, 3.907, -7.813], [-3.907, 7.813, -3.907]], "the_16_nearest_atoms_from_the_guest_by_charge_Å": {"0, not settled": [["O", 2.01, 0.01, 0.01], ["O", -2.01, 0.0, -0.01], ["O", 0.01, 0.01, -2.01], ["O", -0.01, 0.0, 2.01], ["O", 0.0, -2.01, -0.01], ["O", 0.0, 2.01, 0.01], ["Sr", 1.97, -1.97, 1.97], ["Sr", 1.97, 1.97, 1.97], ["Sr", -1.98, -1.97, -1.97], ["Sr", -1.98, 1.97, -1.97], ["Sr", 1.97, 1.97, -1.97], ["Sr", 1.97, -1.97, -1.97], ["Sr", -1.98, -1.97, 1.97], ["Sr", -1.98, 1.97, 1.98], ["Ti", 0.01, -3.92, 0.01], ["Ti", 3.93, 0.0, 0.0]]}}}, "notes": {"on all the methods": ["The perfect crystal gains by a distortion that a defect or a carrier set off in another calculation, so it is probably unstable at 0 K. These numbers count from the undistorted form, and a state whose cell has taken up that distortion comes out too low.", "Charges from +2 to −2 were calculated, in a supercell of 60 atoms whose images lie 9.6 Å apart. There, at one mean-value k-point, away from Γ, VASP relaxed 15 defect structures with PBEsol, and then, with r²SCAN, the best at each charge that the defect held. A relaxation stops, often at its first step in the second functional, once it is predicted to gain under 4 meV more in the first or 8 meV in the second (16 after its first step), and that gain is counted. One that runs out of steps may have up to 50 meV left. The size correction (after Kumagai and Oba) uses a static permittivity taken as over 200. In our DFT code's perturbation theory with r²SCAN a polar vibration is imaginary, at 91i cm⁻¹, so the crystal has no static permittivity of its own, and that vibration is taken as real and very soft.", "No sure result came of the search for a distortion that traps a hole at a charge of 0, so a lower state at a charge of +1 may have been missed.", "An electron that might trap itself beside it wasn't sought.", "Only the nearest neighbours are listed, so longer bonds may be left out.", "Every value leaves out spin–orbit coupling, which in r²SCAN narrows the host's gap by 0.02 eV (1%).", "The host was relaxed with its symmetry kept. On a coarser k-mesh that both codes took, VASP's gap with the supercell's PAW files differs from our DFT code's in HSE06 by −0.077 eV (−2.3%), and in DD-RSH-CAM by −0.089 eV (−2.1%). The conduction-band bottom is set by our DFT code's gap, so depths below it from VASP's cells would change by as much against VASP's own.", "DD-RSH-CAM's share of exact exchange comes from the electronic permittivity in r²SCAN, and wasn't made self-consistent. Fitted to the screening in the random-phase approximation on r²SCAN's bands, its inverse range is 1.43 Å⁻¹.", "The search can miss a lower structure. In the quickest 59 settled defects of a random sample, twelve further random starting structures at each charge that they held lowered the least energy at some Fermi level by over 0.1 eV in 8, in r²SCAN's first supercell, and by up to 1.3 eV (26% of that gap). This record's search had no such random structures.", "To scale any error here, 0.1 eV is 3% of this crystal's gap in HSE06. The tests and other runs of ours that the methods' notes cite mostly used earlier builds of the programs."], "on r²SCAN": ["The band edges are HSE06's, by our DFT code, 3.3 eV apart, with the top placed by VASP. Aligned by the mean electrostatic potential, HSE06's valence-band top lies 0.70 eV below r²SCAN's, and its conduction-band bottom 0.39 eV above r²SCAN's, whose gap is 2.24 eV with the supercell's settings. Unless it is said below, a deep level stays put while those edges move, so its depth changes by that edge's shift.", "The defect's levels aren't settled, since no sure result came of the search for a distortion that traps a hole at the neutral defect.", "What follows is what came out all the same, and none of it is settled. The states that are counted give no level in the gap.", "At a charge of 0, it has 6 O at 2.01 Å, where Ti had 6 O at 1.95 Å.", "At a charge of +2 it can rearrange, but the best such structure that was found misses being stable by 0.44 eV where it comes nearest: it has 6 O at 1.94 to 2.05 Å, where Ti had 6 O at 1.95 Å, and 2 O atoms have moved 0.6 to 0.7 Å off their sites.", "Formation energy, not settled: 0.32 eV with the Fermi level in mid-gap (0.32 eV at the valence-band top and 0.32 eV at the conduction-band bottom), under the conditions of growth that favour the defect most, with chemical potentials, counted from the elements at 0 K, of 0.00 eV for Sn and −4.88 eV for Ti, in equilibrium with solid SrSnO₃ from the Materials Project.", "These further numbers aren't settled. At a charge of +1 the search for a trapped hole found one that is bound by 0.24 eV, but without the hole that structure relaxes in PBEsol to 0.15 eV below the counted one at 0. The distortion that traps the hole costs 0.70 eV, so that its light would peak at 2.39 eV.", "The chemical potentials rest on energies at 0 K in r²SCAN, by our DFT code, of the elements, the host and any competing phases, each relaxed within its symmetry and searched for lower magnetic states in small cells. Those phases were picked from lists of known and predicted crystals by earlier calculations and learned potentials' estimates, so one may have been missed. Unmeasured cells that seem to be only the host with a little of the guest weren't counted.", "The formation energy depends only on the difference between the two chemical potentials, and other pairs may give the same."], "on HSE06": ["The defect's levels aren't settled, since no sure result came of the search for a distortion that traps a hole at the neutral defect. What follows is what came out all the same, and none of it is settled.", "Our DFT code then relaxed the perfect cell and two of the defect's structures in HSE06, on the same lattice. The perfect cell's atoms hardly moved. The valence-band top is the perfect cell's highest level, moved by HSE06's step from its k-point to the true top, and the gap of 3.3 eV is HSE06's by our DFT code.", "At each structure's end our DFT code searched for a lower electronic state, with the net spin free. The atoms were held in that search, so it can miss a state that is lower only once they have moved. For the states that count it found none more than 0.03 eV lower.", "The states that are counted give no level in the gap.", "Counting from the valence-band top, the study from r²SCAN's energies, in the same gap, has no level in the gap.", "At a charge of 0, it has 6 O at 2.02 Å, where Ti had 6 O at 1.95 Å.", "At a charge of +2 it can rearrange, but the best such structure that was found misses being stable by 0.02 eV where it comes nearest: it has 6 O at 1.93 to 2.13 Å, where Ti had 6 O at 1.95 Å, and one O atom has moved 1.3 Å off its site, and two O have formed a bond of 1.50 Å.", "The defect's own relaxation in HSE06 gained 0.29 eV at +2 and 0.00 eV at 0."], "on DD-RSH-CAM": ["The defect's levels aren't settled, since no sure result came of the search for a distortion that traps a hole at the neutral defect. What follows is what came out all the same, and none of it is settled.", "Our DFT code then relaxed the perfect cell and two of the defect's structures in DD-RSH-CAM, on the same lattice. The perfect cell's atoms hardly moved. The valence-band top is the perfect cell's highest level, moved by DD-RSH-CAM's step from its k-point to the true top, and the gap of 4.3 eV is DD-RSH-CAM's by our DFT code. DD-RSH-CAM's share of exact exchange falls from 100% at short range to 18% at long range, which is the inverse of the crystal's electronic permittivity, and is half way between at 0.3 Å. Where a band edge is made of d levels whose shell isn't full, DD-RSH-CAM's gap can be far too wide: by 1 to 3 eV in the monoxides from MnO to NiO (Liu et al., 2020, J. Phys.: Condens. Matter 32, 015502). In our tests it is 0.7 eV too wide in TiO₂, whose shell is empty, and in LiCoO₂, whose cobalt has no moment, it is 6.5 eV where HSE06 gives 4.2.", "At each structure's end our DFT code searched for a lower electronic state, with the net spin free. The atoms were held in that search, so it can miss a state that is lower only once they have moved. For the states that count it found none more than 0.03 eV lower.", "As the Fermi level rises through the gap, the defect's charge goes from +2 to 0. (+2/0) isn't settled: at a charge of +1, its electron might trap itself in so polar a crystal, and no distortion that would trap it was calculated. Whatever that state's energy, the charges +2 and 0 cross 0.50 eV above the valence-band top and 3.76 eV below the conduction-band bottom. The charge of 0 may not be stable at all, since the state at a charge of +1 may lie lower.", "Counting from the valence-band top, the study from r²SCAN's energies, in HSE06's gap of 3.3 eV, has no level in the gap.", "At a charge of 0, it has 6 O at 2.02 Å, where Ti had 6 O at 1.95 Å. At a charge of +2, it has 6 O at 1.93 to 2.13 Å, where Ti had 6 O at 1.95 Å, and one O atom has moved 1.4 Å off its site, and two O have formed a bond of 1.48 Å.", "The defect's own relaxation in DD-RSH-CAM gained 0.36 eV at +2 and 0.01 eV at 0.", "This Sn has no valence electron left to give once the defect's charge is 0, so at +2 the further holes are on the host's atoms."]}, "run_times": ["HSE06 single point, with a search for lower states, in our DFT code (60 atoms): 207 s on 8 vCPUs (AMD EPYC).", "HSE06 relaxation, with a search for lower states, in our DFT code, 4 runs (60 atoms): 83 to 1,432 s each on 8 vCPUs (AMD EPYC, Intel Xeon).", "HSE06 band edges of the host in our DFT code (5 atoms): 6 s on 16 vCPUs (AMD EPYC).", "DD-RSH-CAM single point, with a search for lower states, in our DFT code (60 atoms): 386 s on 8 vCPUs (AMD EPYC).", "DD-RSH-CAM relaxation, with a search for lower states, in our DFT code, 4 runs (60 atoms): 120 to 1,147 s each on 8 vCPUs (AMD EPYC, Intel Xeon).", "DD-RSH-CAM band edges of the host in our DFT code (5 atoms): 7 s on 16 vCPUs (AMD EPYC)."]}